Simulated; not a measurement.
{"property": "migration barrier of a dopant or an impurity", "host": "AlAs", "host_structure": "zinc-blende", "guest": "P", "defect": "interstitial P", "charge": 1, "unpaired_electrons": 0, "choice_of_charge": "A rough first look in r²SCAN tried the charges +3, +1, 0 and −1. This one was taken as the lowest of those over part of the gap. It needn't be the stable one at a given Fermi level.", "definition": "The highest point of the lowest path that was found on which the guest can travel without end in at least one direction, counted from the defect's lowest form (a form is a relaxed local minimum), at a fixed charge and spin. As for diffusion in equilibrium, the path needn't pass through that form, though a guest that starts there has to get out of it first. The guest may take a host atom's site while that atom stays beside it (within 3.3 Å for the lowest form, unless the path has a lower one, and about 4.7 Å on the way, or 0.3 Å more in the larger cell). It leaves out the energy to form the defect, and any trapping at others.", "method": "Plane-wave PAW DFT in our DFT code, on the host's r²SCAN lattice, with the supercell fixed and all atoms free. Forms were relaxed from many starts and joined by climbing-image elastic bands, in r²SCAN at 420 eV, in 64 sites with 2×2×2 k-points. The search then went on from its low forms and hops in 216 sites with one mean-value k-point. In all it took 145 relaxations and 113 bands in r²SCAN. r²SCAN's barrier is from single points on the deciding structures, at 520 eV with 2×2×2 k-points. HSE06's adds to each of those the change from r²SCAN to HSE06 in the 64-site cell, where both relaxed the forms and the bands. HSE06 had no search of its own. The barrier has no spin polarisation. Single points at 420 eV, with the searches' k-points, then tested the lowest form and the highest saddle against r²SCAN's triplet and, if that lay under 2.5 eV above, against a start with opposite spins. Warnings about magnetism can come from those. A charged cell has a uniform background, and no correction, which would nearly cancel in a barrier. There is no zero-point, thermal, spin–orbit or added dispersion term.", "known_errors": "Against measured barriers of interstitials, r²SCAN missed 13 in covalent semiconductors, mostly silicon, by 0.11 eV on average (at worst 0.75 too low); 5 of H, Li and He in TiO₂, SnO₂ and In₂O₃ by 0.42 eV on average (at worst 1.15 too low); and 10 loosely measured ones, most in nitrides, by 0.43 eV on average (at worst 1.15 too low). HSE06 did about as well. None was of a halogen or in HfO₂, ZrO₂ or Al₂O₃, and a measured barrier can include trapping or be along a harder direction. The search can miss a lower form or path. A second one, with other random starts and twice the effort, moved 3 of 97 barriers by over 0.1 eV. VASP, on the same structures, came within 0.02 eV of 18 r²SCAN barriers of closed-shell defects in hosts with a gap, on average, and 0.11 at worst.", "migration_barrier_eV": {"r2SCAN": 0.68, "HSE06": 0.79}, "r2SCAN_barrier_is_for_travel": "in all three dimensions, to within about 0.05 eV", "directions": {"about": "These are r²SCAN's as relaxed, and those by extent count from form A. Directions and planes are in the conventional cell, and stand for their equivalents, which together may span more dimensions than one path does. All but the lowest had a lighter search, and so are upper bounds.", "r2SCAN_barriers_by_extent_of_travel_eV": {"in all three dimensions": 0.65}}, "path": {"about": "Structures and energies here are r²SCAN's as relaxed, before the final single points, and energies count from form A. A letter stands for all of a form's copies by symmetry, and a hop may be taken either way. Up to five of the lowest forms are listed, with those on the path. Other atoms than those named may lie well off their sites.", "forms": {"A": {"r2SCAN_energy_eV": 0.0, "is": "P between the sites. Nearest to the guest are 1 Al at 2.23 Å and 2 As at 2.34 to 2.35 Å."}, "B": {"r2SCAN_energy_eV": 0.06, "is": "P 0.4 Å from a site of As, with a displaced As atom 2.3 Å from it. Nearest to the guest are 1 As at 2.33 Å and 3 Al at 2.36 to 2.44 Å."}, "C": {"r2SCAN_energy_eV": 0.45, "is": "P between the sites. Nearest to the guest are 3 As at 2.44 to 2.52 Å and 3 Al at 2.49 to 2.54 Å."}, "D": {"r2SCAN_energy_eV": 0.55, "is": "P on a site of As, with a displaced As atom 2.5 Å from it. Nearest to the guest are 4 Al at 2.41 to 2.60 Å and 1 As at 2.48 Å."}}, "hops": [{"hop": 1, "between": ["A", "A"], "largest_moves": "P by 1.4 Å", "r2SCAN_energies_along_it_eV": [0.01, 0.23, 0.44, 0.44, 0.22, 0.02, 0.01]}, {"hop": 2, "between": ["A", "B"], "largest_moves": "P by 2.0 Å and As by 2.0 Å", "r2SCAN_energies_along_it_eV": [0.01, 0.25, 0.53, 0.56, 0.3, 0.09, 0.05]}, {"hop": 3, "between": ["B", "D"], "largest_moves": "As by 1.2 Å", "r2SCAN_energies_along_it_eV": [0.06, 0.14, 0.49, 0.59, 0.54]}, {"hop": 4, "between": ["D", "D"], "largest_moves": "As by 1.5 Å", "r2SCAN_energies_along_it_eV": [0.55, 0.58, 0.57, 0.7, 0.58, 0.58, 0.55], "is_the_highest": true}], "a_sequence_of_hops_that_repeats": [1, 2, 3, 4, 3, 2], "at_the_highest_saddle": "Nearest to the guest are 1 As at 2.20 Å and 3 Al at 2.36 to 2.51 Å."}, "r2SCAN_as_relaxed_by_sites_in_the_supercell_eV": {"64": 0.63, "216": 0.65, "64, for the larger cell's form and saddle": 0.64}, "structures": {"about": "The cells are the host's r²SCAN ones. The atoms are those within 4.5 Å of the guest, in Å from it, as r²SCAN relaxed them. The saddle needn't lie beside the lowest form.", "space_group": "F-43m (216)", "conventional_cell_ang": [[5.678, 0.0, 0.0], [0.0, 5.678, 0.0], [0.0, 0.0, 5.678]], "supercell_ang": [[0.0, 0.0, 17.034], [17.034, 0.0, 0.0], [0.0, 17.034, 0.0]], "lowest_form": ["P 0.00 0.00 0.00", "Al 0.54 -0.49 2.10", "As -0.84 -2.13 -0.48", "As 2.14 0.86 -0.45", "Al -2.28 -0.57 -1.76", "Al 0.60 2.30 -1.75", "Al -2.17 2.21 1.23", "As -0.82 0.85 -3.14", "As -0.98 1.03 3.08", "As -3.61 0.80 -0.20", "As -0.77 3.64 -0.20", "Al 0.71 -3.53 -1.75", "Al 3.55 -0.67 -1.74", "As 2.13 -2.09 2.81", "Al -2.19 -3.40 1.27", "As 2.06 -2.03 -3.12", "Al 3.42 2.22 1.28"], "highest_saddle": ["P 0.00 0.00 0.00", "As 1.56 1.56 -0.01", "Al -0.94 -0.94 1.95", "Al 2.02 -0.93 -1.15", "Al -0.94 2.02 -1.15", "As -2.31 -2.31 0.43", "As 0.58 -2.32 -2.52", "As -2.32 0.58 -2.52", "Al -0.83 -3.67 -0.99", "Al -3.67 -0.83 -0.99", "Al 2.35 2.35 2.11", "As -2.22 0.64 3.28", "As 0.64 -2.22 3.28", "Al -0.81 -0.81 -3.89", "As 3.43 -2.19 0.42", "As -2.19 3.43 0.42", "As 0.63 3.50 -2.41", "As 3.50 0.63 -2.41"]}, "warnings_in_any_run_including_those_set_aside": {"cutoff_below_recommended": "The cutoff of 420 eV is below the recommended 500 eV.", "neb_end_point": "The first end point is at least 0.414 eV higher than another geometry on the same side of the energy maximum, so the barrier from this end point is underestimated.", "barrier_in_doubt": "The path is highest at an end point, so it has no barrier, to the accuracy of force_tolerance.", "lost_moment": "An atom or the cell lost its initial magnetic moment."}, "run_times": ["a first look at one charge, with several r²SCAN relaxations side by side, in our DFT code (65 atoms): 896 s on 16 vCPUs (AMD EPYC).", "a stretch of the search, which is many r²SCAN relaxations and elastic bands, in our DFT code, 13 runs (65 to 217 atoms): 1,295 to 7,629 s each on 16 vCPUs (AMD EPYC).", "r²SCAN single point, in our DFT code, 2 runs (65 atoms): 48 to 61 s each on 16 vCPUs (AMD EPYC).", "r²SCAN single point, at the higher cutoff and on the finer mesh, in our DFT code, 7 runs (217 atoms): 255 to 408 s each on 16 vCPUs (AMD EPYC).", "relaxations in r²SCAN and then in HSE06, in our DFT code, 2 runs (65 atoms): 211 to 219 s each on 16 vCPUs (AMD EPYC).", "elastic bands in r²SCAN and then in HSE06, with their ends' relaxations, in our DFT code, 5 runs (65 atoms): 817 to 3,322 s each on 16 vCPUs (AMD EPYC).", "HSE06 single point, in our DFT code (65 atoms): 179 s on 16 vCPUs (AMD EPYC).", "r²SCAN single points that test a closed shell against spin-polarised states, in our DFT code (217 atoms): 917 s on 16 vCPUs (AMD EPYC).", "r²SCAN and HSE06 single points that test a closed shell against spin-polarised states, in our DFT code, 2 runs (65 atoms): 1,200 to 1,509 s each on 16 vCPUs (AMD EPYC)."]}